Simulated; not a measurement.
{"formula": "NaAg2", "space_group": "Fd-3m", "property": "electron–phonon coupling and superconductivity", "method": {"name": "Harmonic phonons and their coupling to the electrons by linear response in r²SCAN, without spin–orbit coupling, and then the isotropic Eliashberg equations, with an assumed μ* of 0.13, the conventional value (arXiv:cond-mat/9604124), which we take at the phonons' root mean square energy", "program": "dft", "known_error": "In our tests on 39 superconductors it gave 0.3 to 5.5 times the measured transition temperature, and typically 1.3 times, on 20 its λ was typically 1.5 times the value inferred from experiment, and a few metals that hardly superconduct, or don't, got transitions of up to 12 K."}, "notes": ["The mesh of phonons stands for a supercell 11 Å wide. The electrons' smearing of 0.4 eV, with which the phonons were calculated, can hide a weak charge-density wave. For the sums over the Fermi surface, the phonons and their coupling were interpolated onto a much denser mesh.", "A transition temperature of zero means that none was found down to 0.1 K."], "caution": "Some of these results are doubtful; see the notes after them.", "values": {"electron_phonon_coupling_lambda": 0.21, "lambda_by_the_element_that_moves": {"Na": 0.04, "Ag": 0.17}, "three_lowest_branches_share_of_lambda_percent": 37, "most_strongly_coupled_share_of_the_zone_that_gives_half_of_lambda_percent": 46, "superconducting_temperature_K": 0.0, "superconducting_temperature_at_other_mu_star_K": {"0.10": 0, "0.16": 0}, "superconducting_temperature_anisotropic_K": 0.0, "sommerfeld_coefficient_with_phonon_enhancement_mJ_per_K2_per_mol_of_formula_units": 2.3, "states_of_both_spins_at_fermi_level_per_eV_per_atom": 0.27, "plasma_energy_eV": 6.1, "root_mean_square_fermi_speed_1e6_m_per_s": 1.04, "coupling_weighted_logarithmic_mean_phonon_energy_meV": 9.4, "coupling_weighted_root_mean_square_phonon_energy_meV": 12, "lambda_times_mean_square_phonon_energy_meV2": 28, "phonon_energy_below_which_half_of_lambda_lies_meV": 9.3, "highest_phonon_energy_meV": 26}, "measured": ["The measured Sommerfeld coefficient is 2.7 mJ/K² per mole of formula units, corrected for about 5 wt% of silver impurity, from the low-temperature heat capacity, on a polycrystal (Borchert et al., Inorganic Chemistry, 2026).", "A measured coefficient includes the enhancement of the electrons' mass by phonons and by spin fluctuations.", "Measured: Sommerfeld coefficient 0.9 mJ/(K² mol of atoms) (corrected for about 5 wt% of silver impurity, from the low-temperature heat capacity, on a polycrystal)."], "structure": {"origin_choice": 2, "cell": {"a": 7.916}, "sites": [["Na", "8a", 0.125, 0.125, 0.125], ["Ag", "16d", 0.5, 0.5, 0.5]], "relaxed_in": "r²SCAN", "starting_structure": "a measured one from the Crystallography Open Database"}, "ground_state": {"method": "r²SCAN", "program": "dft", "energy_above_hull_meV_per_atom": 0, "magnetic_order": "none"}, "notes_on_the_results": {"notes": ["With an eighth of the points on the mesh for the Fermi surface, λ comes out 1% lower. The full mesh's density of states is within 3% of the converged one. The phonons' own mesh wasn't refined.", "The remaining notes are on the crystal's structure and ground state.", "Learned potentials relaxed some other structures of this formula and put them higher, and DFT didn't calculate them, so one may still be lower."]}, "run_times": {"this_property": ["r²SCAN single point, 2 runs (6 atoms): 4 s (4×4×4 k-mesh) and 9 s (9×9×9 k-mesh) on 4 vCPUs (AMD EPYC).", "r²SCAN relaxation (6 atoms, 7×7×7 k-mesh, 2 steps): 9 s on 4 vCPUs (AMD EPYC).", "r²SCAN DFPT electron–phonon coupling with its ground state, Boltzmann resistivity and Eliashberg equations (6 atoms, 6×6×6 k-mesh, 2×2×2 q-mesh, 16×16×16 fine k- and q-mesh): 4.2 min on 16 vCPUs (AMD EPYC).", "Together these used 68 vCPU-minutes."]}}